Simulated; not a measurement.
{"material": "amorphous B₂O₃ on monolayer WSe₂", "family": "amorphous insulators on monolayer channels", "design": {"channel": "WSe2", "host": "B", "guest": null, "share": 0.3, "nitrogen": 0}, "what": "one periodic stack of amorphous B₂O₃ and monolayer WSe₂, with two interfaces", "formula": "W12B62H8O97Se24", "method": "A stack is periodic, with one perfect trigonal prismatic sheet of 12 formula units between the two faces of a film of the insulator. The film was melted and quenched alone by the learned potential PET-MAD, with every mass set to 25 u, and four hydrogens on each face, which extra anions balance (two H₂O in an oxide). Restraints kept it within 21 Å, the anions apart, and each hydrogen on an anion near its face. That potential, with D3's dispersion, laid the sheet on the film and set the stack's height. Then r²SCAN+rVV10 relaxed its atoms for up to about eight steps at Γ, and r²SCAN at one other k-point lined up the sheet and the film's middle by the potentials at their atoms. The insulator's edges are medians over 6 cells of the glass alone, which PET-MAD quenched and r²SCAN relaxed. They are from PBE0 with 1/ε∞ of exact exchange, in one snapshot of PET-MAD's zero-point and 300 K vibrations. The sheet is cut from the 2H crystal, as r²SCAN+rVV10 relaxes that. Its edges are the free sheet's in HSE06, each moved as spin–orbit coupling moves r²SCAN's. The code is our DFT code, but for the crystal, the spin–orbit shifts and the glass's ε∞, which are VASP's.", "check_against_measurements": {"summary": "This method failed its check, against 20 barriers for holes by photoemission on MoS₂ and WS₂ of one or more layers. A change of insulator was 1.31 eV off (root mean square), where 0.5 was allowed and predicting no change gives 1.28. The values were 1.0 eV off, and the worst, one each of TiO₂ and ZnO, 2.5 eV. Three changes of channel on silica were 0.95 eV off, against 0.57. Six conduction edges by internal photoemission were from 0.4 eV too low to 1.4 eV too high. These figures are from before hydrogen was tethered to the anions in the melt. The channel's gap, which the barrier for electrons subtracts, is unchecked, as are the density, the permittivity and the bonds.", "properties": {}}, "caveats": ["The barriers rest on the dipoles of the film's faces, which the potential and the assumed amount of hydrogen set, and the standard errors leave that out. The potential feels no long-range field, and nothing keeps a film unpolarised. So a stack's barriers are for the film's middle, between faces whose own can differ by 2 eV. An insulator that is grown on a sheet may meet it quite differently, and its screening of the sheet's gap isn't included.", "A stack has a gap if r²SCAN gives it over 0.3 eV at its one k-point. The others are averaged in, and the mean is unsound if they are the majority.", "By our own rule, a cell is partly crystallised if its cations' strongest Bragg peak is over half a perfect crystal's. Glassy ones have 0.15 to 0.4 of it, and some lie between.", "The hybrid's gaps of these glasses can miss those of real films by about 2 eV either way. Silica's is 9.9 eV against a measured 8.9 (Afanas'ev and Stesmans, 2000).", "The quick quench leaves defects in some films, such as molecules of water, or silicon with under four anions."], "this_stack": {"electron_barrier_ev": 2.767, "hole_barrier_ev": 5.854, "r2scan_gap_at_one_k_point_ev": 2.315}, "mean_of_all_stacks": {"electron_barrier_ev": 2.712, "hole_barrier_ev": 5.909, "percent_with_a_gap": 100.0}, "partly_crystallised": false, "strongest_bragg_peak_of_the_cations": 0.133, "closest_pair_across_without_hydrogen": {"atoms": "Se–O", "angstrom": 3.14}, "hydrogens_on_no_anion": 0, "quench_ps": 14.4, "structure_from_learned_potential": {"lattice_angstrom": [[11.424, 0.0, 0.0], [-5.712, 9.894, 0.0], [0.0, 0.0, 28.352]], "sites_fractional": [["W", 0.1702, 0.6625, 0.0626], ["Se", 0.8374, 0.3304, 0.0042], ["Se", 0.8369, 0.3295, 0.1217], ["W", 0.3377, 0.9969, 0.0627], ["Se", 0.0033, 0.6634, 0.0044], ["Se", 0.0042, 0.6627, 0.1218], ["W", 0.1704, 0.163, 0.0633], ["Se", 0.8375, 0.8296, 0.0048], ["Se", 0.8367, 0.8299, 0.1219], ["W", 0.3372, 0.4967, 0.0626], ["Se", 0.0046, 0.1635, 0.0043], ["Se", 0.0036, 0.1632, 0.1218], ["W", 0.5043, 0.83, 0.0623], ["Se", 0.1705, 0.4962, 0.0039], ["Se", 0.1706, 0.4967, 0.1215], ["W", 0.5046, 0.3297, 0.0627], ["Se", 0.1699, 0.9961, 0.0051], ["Se", 0.1711, 0.9961, 0.1216], ["W", 0.6701, 0.6628, 0.063], ["Se", 0.3372, 0.3293, 0.0042], ["Se", 0.3385, 0.3303, 0.1212], ["W", 0.8375, 0.997, 0.0629], ["Se", 0.5042, 0.6627, 0.0037], ["Se", 0.5035, 0.6636, 0.1212], ["W", 0.6704, 0.1633, 0.0627], ["Se", 0.337, 0.8297, 0.0037], ["Se", 0.3374, 0.8298, 0.1206], ["W", 0.8368, 0.4964, 0.0631], ["Se", 0.5039, 0.1632, 0.0038], ["Se", 0.5039, 0.163, 0.1215], ["W", 0.0037, 0.8295, 0.0634], ["Se", 0.6706, 0.4967, 0.0041], ["Se", 0.6703, 0.4964, 0.1217], ["W", 0.004, 0.3299, 0.063], ["Se", 0.6713, 0.9971, 0.004], ["Se", 0.6708, 0.9966, 0.121], ["B", 0.8433, 0.8404, 0.4953], ["B", 0.7326, 0.6808, 0.6064], ["O", 0.3491, 0.9538, 0.2275], ["B", 0.2622, 0.0703, 0.3337], ["O", 0.5249, 0.9617, 0.3248], ["O", 0.4518, 0.0352, 0.5617], ["O", 0.3665, 0.5522, 0.2338], ["B", 0.4359, 0.9048, 0.2314], ["O", 0.4669, 0.1501, 0.8674], ["O", 0.8717, 0.9953, 0.7836], ["O", 0.1242, 0.4838, 0.5415], ["B", 0.112, 0.2257, 0.6608], ["O", 0.6457, 0.1017, 0.5179], ["O", 0.3293, 0.2608, 0.561], ["O", 0.5168, 0.2537, 0.5936], ["O", 0.9299, 0.1566, 0.5524], ["B", 0.5698, 0.4877, 0.4272], ["B", 0.4554, 0.3708, 0.3479], ["B", 0.0598, 0.566, 0.7552], ["O", 0.7867, 0.3206, 0.7926], ["B", 0.0881, 0.5105, 0.4989], ["O", 0.2422, 0.3782, 0.5158], ["B", 0.3819, 0.6951, 0.3906], ["B", 0.3083, 0.0055, 0.7732], ["O", 0.2046, 0.0036, 0.4794], ["O", 0.4257, 0.1312, 0.4488], ["O", 0.1888, 0.6653, 0.7648], ["O", 0.9688, 0.8603, 0.484], ["O", 0.4934, 0.4975, 0.8976], ["B", 0.2719, 0.7796, 0.7388], ["O", 0.7137, 0.6305, 0.2399], ["B", 0.7083, 0.097, 0.6176], ["B", 0.9637, 0.3119, 0.3766], ["B", 0.2307, 0.4612, 0.5476], ["B", 0.2384, 0.4484, 0.2439], ["O", 0.5809, 0.1748, 0.2954], ["B", 0.9984, 0.1218, 0.8619], ["O", 0.5709, 0.9848, 0.2258], ["B", 0.3238, 0.6153, 0.6144], ["O", 0.9025, 0.5065, 0.8437], ["B", 0.7539, 0.0683, 0.3991], ["O", 0.4418, 0.8902, 0.5006], ["O", 0.376, 0.3437, 0.7441], ["O", 0.8836, 0.057, 0.8886], ["B", 0.5835, 0.2962, 0.2885], ["O", 0.0697, 0.6908, 0.8856], ["B", 0.6077, 0.6899, 0.7319], ["O", 0.5487, 0.7626, 0.4868], ["O", 0.0196, 0.4358, 0.7667], ["O", 0.1799, 0.5558, 0.4627], ["O", 0.4744, 0.3081, 0.8102], ["B", 0.5127, 0.0043, 0.5262], ["O", 0.1535, 0.4658, 0.2732], ["O", 0.3557, 0.1297, 0.7532], ["O", 0.3277, 0.3541, 0.3491], ["B", 0.5629, 0.8869, 0.3521], ["B", 0.9405, 0.6211, 0.8695], ["B", 0.2104, 0.2546, 0.3299], ["B", 0.992, 0.6255, 0.6855], ["O", 0.5431, 0.4101, 0.532], ["B", 0.9091, 0.0036, 0.6716], ["O", 0.8241, 0.276, 0.4745], ["B", 0.3327, 0.0554, 0.8614], ["B", 0.1378, 0.6678, 0.6195], ["O", 0.6165, 0.1372, 0.6236], ["O", 0.6561, 0.5569, 0.6259], ["O", 0.2841, 0.9836, 0.8207], ["B", 0.7408, 0.8995, 0.6111], ["B", 0.8418, 0.391, 0.496], ["O", 0.7054, 0.7723, 0.7646], ["O", 0.9245, 0.6767, 0.6614], ["B", 0.4007, 0.2584, 0.7696], ["O", 0.2295, 0.0678, 0.2308], ["B", 0.9474, 0.1967, 0.5987], ["O", 0.4964, 0.7049, 0.73], ["B", 0.4648, 0.3082, 0.5636], ["O", 0.7386, 0.3956, 0.5185], ["O", 0.5329, 0.5811, 0.44], ["B", 0.1179, 0.0091, 0.8906], ["B", 0.9458, 0.0594, 0.5309], ["O", 0.546, 0.4352, 0.3824], ["O", 0.1997, 0.3238, 0.2257], ["B", 0.0819, 0.9795, 0.4947], ["O", 0.1881, 0.1276, 0.3193], ["B", 0.4209, 0.1106, 0.4016], ["B", 0.5429, 0.0876, 0.3324], ["O", 0.2767, 0.9002, 0.7441], ["B", 0.6419, 0.4205, 0.5022], ["O", 0.3031, 0.0854, 0.3793], ["B", 0.1673, 0.501, 0.4192], ["O", 0.4609, 0.4047, 0.6662], ["O", 0.2447, 0.027, 0.8978], ["O", 0.1129, 0.1174, 0.8721], ["B", 0.4128, 0.7027, 0.6953], ["O", 0.8789, 0.1996, 0.7575], ["O", 0.087, 0.6055, 0.6627], ["B", 0.9497, 0.7021, 0.6136], ["O", 0.3789, 0.7661, 0.2347], ["O", 0.5758, 0.747, 0.2458], ["B", 0.6034, 0.6898, 0.4696], ["B", 0.797, 0.8989, 0.7506], ["O", 0.855, 0.1838, 0.3799], ["B", 0.5786, 0.5237, 0.6658], ["O", 0.7698, 0.8142, 0.8862], ["B", 0.4663, 0.8099, 0.4714], ["O", 0.877, 0.9727, 0.6249], ["B", 0.7844, 0.3971, 0.8296], ["O", 0.6691, 0.3763, 0.2551], ["O", 0.7336, 0.7244, 0.4807], ["O", 0.4037, 0.7776, 0.4287], ["B", 0.6443, 0.6839, 0.2429], ["O", 0.2314, 0.3169, 0.6797], ["O", 0.2667, 0.5705, 0.3859], ["O", 0.8587, 0.7194, 0.5879], ["O", 0.3475, 0.7731, 0.7031], ["O", 0.6681, 0.3552, 0.8541], ["O", 0.321, 0.5222, 0.5834], ["O", 0.0015, 0.1976, 0.8241], ["O", 0.0056, 0.8905, 0.9009], ["B", 0.7674, 0.9331, 0.8872], ["O", 0.8422, 0.1922, 0.6234], ["O", 0.6797, 0.7651, 0.6031], ["B", 0.291, 0.2925, 0.5187], ["O", 0.2899, 0.9962, 0.3026], ["B", 0.9182, 0.1315, 0.7865], ["O", 0.0707, 0.0782, 0.5194], ["O", 0.0729, 0.2553, 0.6191], ["O", 0.8321, 0.9403, 0.5187], ["O", 0.1059, 0.2738, 0.3202], ["O", 0.9707, 0.5959, 0.7321], ["O", 0.8512, 0.6665, 0.8771], ["O", 0.0318, 0.1067, 0.6851], ["O", 0.3147, 0.2453, 0.477], ["O", 0.6442, 0.9237, 0.8879], ["O", 0.5302, 0.1242, 0.3777], ["B", 0.2874, 0.0057, 0.2539], ["B", 0.0829, 0.3777, 0.3088], ["B", 0.8965, 0.3232, 0.7719], ["B", 0.878, 0.794, 0.8879], ["B", 0.4358, 0.6885, 0.239], ["O", 0.6408, 0.4494, 0.4555], ["B", 0.7253, 0.1446, 0.479], ["B", 0.3547, 0.3517, 0.6968], ["O", 0.6292, 0.6062, 0.7046], ["O", 0.2565, 0.6837, 0.6044], ["O", 0.6665, 0.9627, 0.6087], ["O", 0.7078, 0.054, 0.4443], ["B", 0.3133, 0.1269, 0.4696], ["O", 0.9845, 0.382, 0.3341], ["O", 0.4734, 0.7486, 0.354], ["O", 0.0571, 0.3737, 0.4114], ["O", 0.4881, 0.3187, 0.3098], ["B", 0.5273, 0.1411, 0.5925], ["O", 0.4018, 0.6376, 0.6539], ["O", 0.687, 0.9492, 0.3731], ["O", 0.9659, 0.5026, 0.4945], ["B", 0.5359, 0.2684, 0.8429], ["O", 0.065, 0.7132, 0.5942], ["O", 0.8107, 0.9236, 0.7029], ["H", 0.188, 0.1023, 0.2522], ["H", 0.6007, 0.0781, 0.2334], ["H", 0.2663, 0.3231, 0.205], ["H", 0.6785, 0.4655, 0.2509], ["H", 0.1214, 0.65, 0.8754], ["H", 0.6514, 0.0114, 0.8878], ["H", 0.5757, 0.5766, 0.8877], ["H", 0.447, 0.4577, 0.8685]]}, "structure_after_r2scan": {"lattice_angstrom": [[11.424, 0.0, 0.0], [-5.712, 9.894, 0.0], [0.0, 0.0, 28.352]], "sites_fractional": [["W", 0.1788, 0.6738, 0.0646], ["Se", 0.8463, 0.3416, 0.0059], ["Se", 0.8454, 0.3398, 0.1239], ["W", 0.3461, 0.0077, 0.0643], ["Se", 0.0115, 0.6735, 0.0065], ["Se", 0.013, 0.674, 0.1242], ["W", 0.1786, 0.1737, 0.065], ["Se", 0.8457, 0.84, 0.0064], ["Se", 0.8454, 0.8408, 0.1238], ["W", 0.3457, 0.5072, 0.065], ["Se", 0.0132, 0.1745, 0.0057], ["Se", 0.0119, 0.1734, 0.1239], ["W", 0.5127, 0.8404, 0.0641], ["Se", 0.1791, 0.5069, 0.006], ["Se", 0.1788, 0.5074, 0.1238], ["W", 0.5134, 0.3407, 0.0646], ["Se", 0.1778, 0.0073, 0.0064], ["Se", 0.1797, 0.0068, 0.1235], ["W", 0.6786, 0.6732, 0.0649], ["Se", 0.3458, 0.3404, 0.006], ["Se", 0.3468, 0.3403, 0.1234], ["W", 0.8464, 0.0079, 0.0645], ["Se", 0.5118, 0.6722, 0.0058], ["Se", 0.5125, 0.6748, 0.1236], ["W", 0.679, 0.1743, 0.0645], ["Se", 0.3451, 0.8402, 0.0052], ["Se", 0.3464, 0.8411, 0.1227], ["W", 0.8458, 0.5073, 0.0653], ["Se", 0.5126, 0.1744, 0.0053], ["Se", 0.5124, 0.1737, 0.1235], ["W", 0.0122, 0.8401, 0.0652], ["Se", 0.6801, 0.5075, 0.0058], ["Se", 0.6789, 0.5071, 0.1241], ["W", 0.0123, 0.3402, 0.0649], ["Se", 0.6797, 0.0084, 0.0056], ["Se", 0.6797, 0.0071, 0.1229], ["B", 0.8549, 0.8552, 0.4968], ["B", 0.6903, 0.6796, 0.5984], ["O", 0.334, 0.9522, 0.2307], ["B", 0.2705, 0.0907, 0.3359], ["O", 0.5291, 0.9777, 0.3244], ["O", 0.4668, 0.0665, 0.5595], ["O", 0.3769, 0.5648, 0.2362], ["B", 0.4259, 0.9098, 0.2316], ["O", 0.4649, 0.1693, 0.8718], ["O", 0.8464, 0.9594, 0.7818], ["O", 0.0979, 0.4689, 0.5329], ["B", 0.0998, 0.1938, 0.6725], ["O", 0.659, 0.1193, 0.5171], ["O", 0.3367, 0.2851, 0.559], ["O", 0.5292, 0.2851, 0.5904], ["O", 0.9565, 0.1695, 0.5587], ["B", 0.5767, 0.5145, 0.4224], ["B", 0.461, 0.3933, 0.3436], ["B", 0.0185, 0.5375, 0.745], ["O", 0.8028, 0.2796, 0.8], ["B", 0.0798, 0.5238, 0.4929], ["O", 0.2287, 0.3741, 0.5095], ["B", 0.3942, 0.7158, 0.3907], ["B", 0.3118, 0.0037, 0.7747], ["O", 0.216, 0.007, 0.4817], ["O", 0.4364, 0.1394, 0.45], ["O", 0.1201, 0.6634, 0.758], ["O", 0.9786, 0.8675, 0.4874], ["O", 0.5371, 0.4699, 0.8879], ["B", 0.222, 0.7677, 0.7337], ["O", 0.7209, 0.654, 0.2569], ["B", 0.7214, 0.1224, 0.6146], ["B", 0.9728, 0.3334, 0.3756], ["B", 0.2124, 0.4588, 0.5389], ["B", 0.2491, 0.4601, 0.2454], ["O", 0.5897, 0.1934, 0.2951], ["B", 0.9929, 0.0562, 0.8618], ["O", 0.5592, 0.9935, 0.2236], ["B", 0.2961, 0.6219, 0.6033], ["O", 0.9279, 0.4409, 0.8578], ["B", 0.7634, 0.0884, 0.3973], ["O", 0.451, 0.9098, 0.5015], ["O", 0.4188, 0.3545, 0.7405], ["O", 0.8786, 0.99, 0.8885], ["B", 0.5981, 0.3186, 0.291], ["O", 0.0962, 0.6284, 0.8996], ["B", 0.5534, 0.6905, 0.7251], ["O", 0.5615, 0.7867, 0.4867], ["O", 0.0146, 0.4248, 0.7621], ["O", 0.1829, 0.5819, 0.4606], ["O", 0.5236, 0.3005, 0.8003], ["B", 0.5245, 0.0263, 0.5256], ["O", 0.1607, 0.479, 0.2726], ["O", 0.3392, 0.1249, 0.7559], ["O", 0.3333, 0.3764, 0.3441], ["B", 0.5723, 0.9065, 0.3508], ["B", 0.9704, 0.5611, 0.8807], ["B", 0.213, 0.271, 0.3291], ["B", 0.9323, 0.5561, 0.6694], ["O", 0.5458, 0.4337, 0.5269], ["B", 0.8824, 0.9817, 0.672], ["O", 0.8295, 0.2942, 0.4719], ["B", 0.3502, 0.0518, 0.8634], ["B", 0.0914, 0.642, 0.607], ["O", 0.6419, 0.1788, 0.618], ["O", 0.5978, 0.5578, 0.6163], ["O", 0.3218, 0.9832, 0.8213], ["B", 0.7267, 0.9094, 0.6062], ["B", 0.841, 0.4094, 0.491], ["O", 0.6442, 0.764, 0.7606], ["O", 0.853, 0.598, 0.6473], ["B", 0.4244, 0.2579, 0.7671], ["O", 0.1996, 0.0508, 0.2352], ["B", 0.9626, 0.2005, 0.6057], ["O", 0.4386, 0.6998, 0.7233], ["B", 0.4725, 0.3356, 0.5605], ["O", 0.7363, 0.4109, 0.5135], ["O", 0.5439, 0.6094, 0.4373], ["B", 0.1278, 0.9559, 0.8931], ["B", 0.9651, 0.0708, 0.5353], ["O", 0.552, 0.4671, 0.3773], ["O", 0.2133, 0.3339, 0.2298], ["B", 0.0946, 0.9841, 0.4983], ["O", 0.1908, 0.1427, 0.3225], ["B", 0.434, 0.1292, 0.4021], ["B", 0.55, 0.1049, 0.3314], ["O", 0.2707, 0.8993, 0.744], ["B", 0.6426, 0.4402, 0.4971], ["O", 0.3185, 0.1138, 0.3811], ["B", 0.1767, 0.5241, 0.4179], ["O", 0.4094, 0.4145, 0.6615], ["O", 0.259, 0.9896, 0.8991], ["O", 0.106, 0.047, 0.8682], ["B", 0.3602, 0.6966, 0.6863], ["O", 0.9128, 0.1864, 0.7579], ["O", 0.0367, 0.556, 0.6452], ["B", 0.8936, 0.6618, 0.6043], ["O", 0.3763, 0.7724, 0.2362], ["O", 0.5791, 0.7659, 0.2502], ["B", 0.6148, 0.7139, 0.4683], ["B", 0.7574, 0.8792, 0.7482], ["O", 0.8651, 0.2053, 0.3796], ["B", 0.5281, 0.5326, 0.6576], ["O", 0.7917, 0.7491, 0.8886], ["B", 0.4768, 0.8316, 0.4715], ["O", 0.8577, 0.9643, 0.6244], ["B", 0.8045, 0.3543, 0.8383], ["O", 0.7, 0.4114, 0.2654], ["O", 0.7437, 0.7443, 0.4798], ["O", 0.4147, 0.7984, 0.4288], ["B", 0.6503, 0.706, 0.2533], ["O", 0.2083, 0.2645, 0.7008], ["O", 0.2798, 0.5905, 0.3861], ["O", 0.8148, 0.7044, 0.5824], ["O", 0.2708, 0.7393, 0.6936], ["O", 0.6879, 0.3334, 0.8575], ["O", 0.304, 0.5326, 0.5729], ["O", 0.9985, 0.143, 0.8272], ["O", 0.026, 0.8365, 0.9089], ["B", 0.7759, 0.8599, 0.8943], ["O", 0.8554, 0.2034, 0.626], ["O", 0.655, 0.7776, 0.5942], ["B", 0.2899, 0.2994, 0.5156], ["O", 0.2968, 0.0142, 0.3059], ["B", 0.9194, 0.0968, 0.788], ["O", 0.0877, 0.0826, 0.5246], ["O", 0.079, 0.2429, 0.6314], ["O", 0.8484, 0.9582, 0.5202], ["O", 0.1057, 0.2875, 0.3213], ["O", 0.9162, 0.5249, 0.7159], ["O", 0.8845, 0.6121, 0.8822], ["O", 0.0079, 0.0665, 0.6888], ["O", 0.3173, 0.2474, 0.4761], ["O", 0.6492, 0.8334, 0.9049], ["O", 0.5412, 0.1418, 0.3774], ["B", 0.2746, 0.0057, 0.2573], ["B", 0.0873, 0.3934, 0.308], ["B", 0.9112, 0.2993, 0.7734], ["B", 0.9036, 0.736, 0.8935], ["B", 0.4397, 0.7012, 0.2411], ["O", 0.6419, 0.468, 0.4503], ["B", 0.734, 0.1617, 0.4772], ["B", 0.3447, 0.3431, 0.7009], ["O", 0.586, 0.622, 0.694], ["O", 0.218, 0.6789, 0.5928], ["O", 0.6672, 0.9874, 0.6034], ["O", 0.7152, 0.0709, 0.4426], ["B", 0.322, 0.1315, 0.4704], ["O", 0.9921, 0.4038, 0.3335], ["O", 0.4854, 0.7681, 0.3544], ["O", 0.066, 0.3966, 0.4107], ["O", 0.4921, 0.3313, 0.3088], ["B", 0.5448, 0.1752, 0.5888], ["O", 0.3735, 0.6513, 0.6431], ["O", 0.6982, 0.9717, 0.3705], ["O", 0.9622, 0.5248, 0.4871], ["B", 0.5565, 0.268, 0.8425], ["O", 0.0166, 0.6918, 0.5856], ["O", 0.7747, 0.9081, 0.7006], ["H", 0.1614, 0.0886, 0.2565], ["H", 0.587, 0.0872, 0.2288], ["H", 0.2797, 0.3318, 0.2092], ["H", 0.7067, 0.5, 0.2623], ["H", 0.1444, 0.5803, 0.8951], ["H", 0.6444, 0.9148, 0.9079], ["H", 0.6256, 0.5505, 0.8878], ["H", 0.4759, 0.505, 0.8886]]}, "definitions": "The barrier for holes is the channel's valence edge less the insulator's, and that for electrons is the insulator's conduction edge less the channel's. By our own rule, the glass's valence edge passes over one filled level for every 20 anions, which in oxides usually puts it 0.2 to 0.7 eV under the highest, and with nitrogen can put it further. Its conduction edge passes over up to as many empty levels that are spread over fewer than ten atoms.", "run_times": ["r²SCAN and HSE06 on the channel in our DFT code, 2 runs (3 to 12 atoms): 24 to 45 s each on 16 vCPUs (AMD EPYC, Intel Xeon).", "melt, quench and vibrations of the glass with PET-MAD, 6 runs (130 atoms): 1,594 to 1,760 s each on 4 vCPUs (Intel Xeon).", "r²SCAN relaxation of the glass in our DFT code, 6 runs (130 atoms): 505 to 1,236 s each on 16 vCPUs (AMD EPYC, Intel Xeon).", "levels of the glass in our DFT code, once with HSE06 and twice with dielectric-dependent PBE0, 6 runs (130 atoms): 222 to 370 s each on 16 vCPUs (AMD EPYC, Intel Xeon).", "melt and quench of the film with PET-MAD, 16 runs (167 atoms): 1,559 to 3,298 s each on 4 vCPUs (AMD EPYC, Intel Xeon).", "relaxation of the sheet on the film with PET-MAD and D3, 16 runs (203 atoms): 525 to 1,056 s each on 4 vCPUs (AMD EPYC).", "r²SCAN+rVV10 relaxation of the stack in our DFT code, 16 runs (203 atoms): 72 to 227 s each on 16 vCPUs (AMD EPYC, Intel Xeon)."]}